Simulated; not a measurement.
{"property": "how strain changes a point defect's energies", "host": "fluorite-type NiSi2", "formula": "NiSi2", "defect": "S on a site of Ni", "symbol": "S_Ni", "method": "Plane-wave PAW DFT, in a supercell of 96 sites with 6×6×6 k-points, Methfessel–Paxton smearing of 0.2 eV and the defect's own symmetry, at 0 K and without vibrations, dispersion or spin–orbit coupling. It started on that site and was rattled and relaxed, and no other site was searched. PBEsol relaxed the atoms to 0.005 eV/Å without strain, and to 0.01 at each strain of the series. r²SCAN and RPBE each moved the atoms again, without strain. Each method has its own lattice and elastic constants, and its cutoff's middle is 390 eV in PBEsol, 570 eV in r²SCAN and 390 eV in RPBE. Each relaxed cell was searched for lower electronic states of that symmetry. A strained one starts from the unstrained structure and magnetic order, so another form may come lower under strain. Dipoles come from the stress less the perfect supercell's, averaged over the defect's own symmetry.", "known_error": "On about 4×4×4 k-points the main method (PBEsol, or RPBE in Fe, Co and Ni) missed 63 measured volumes of solutes and vacancies in elemental metals by just over 25% of their mean size on average, with every clear sign right, which narrowly fails a mark that was set beforehand. It was worst in iron and for both vacancies that were checked, whose contractions came out about twice the measured ones. No compound was checked. The series' departures from straight lines depend on the k-mesh, and are unsure.", "definitions": "Strain and stress are positive in tension. The conventional cell's a lies along x and its b in the plane of x and y, and tensors are listed as xx, yy, zz, yz, xz and xy. The elastic dipole is minus the formation energy's slope in the strain, with the atoms' chemical potentials fixed. The relaxation volume is that energy's slope in the pressure, where 1 Å³ is 6.24 meV/GPa. It's the crystal's change of volume at a fixed number of sites. An atom's listed neighbours are only its nearest, and may leave out bonds that are over about a tenth longer. Under biaxial strain the crystal is a film on the named plane with a free face, and under uniaxial stress a bar along the named direction with free sides, both by linear elasticity.", "notes": ["At a biaxial strain of -2% in PBEsol, the defect may have changed its form, as its energy is 16 meV higher than the stresses account for."], "host_crystal": {"space_group": "Fm-3m", "a_b_c_Å": {"PBEsol": [5.39, 5.39, 5.39], "r²SCAN": [5.386, 5.386, 5.386], "RPBE": [5.479, 5.479, 5.479]}, "volume_per_atom_Å3": {"PBEsol": 13.05, "r²SCAN": 13.02, "RPBE": 13.7}, "bulk_modulus_GPa": {"PBEsol": 160, "r²SCAN": 162, "RPBE": 138}, "elastic_constants_in_PBEsol_GPa": {"C11": 198, "C12": 141, "C44": 81}}, "structure_in_PBEsol": {"point_group_within_0.04_Å": "m-3m", "in_words": "One S has 8 Si at 2.48 Å, and lies on a site of Ni, which in the perfect crystal has 8 neighbours at a mean 2.33 Å.", "nearest_atoms_Å": ["S 0.00 0.00 0.00", "Si 1.43 1.43 1.43", "Si -1.43 1.43 -1.43", "Si -1.43 -1.43 1.43", "Si -1.43 -1.43 -1.43", "Si 1.43 1.43 -1.43", "Si 1.43 -1.43 1.43", "Si 1.43 -1.43 -1.43", "Si -1.43 1.43 1.43"]}, "Bader_charges_and_volumes_in_PBEsol": "S -1.14 e and 17.0 Å³; the perfect host's Ni -0.98 e and 13.4 Å³; the perfect host's Si +0.49 e and 12.9 Å³", "elastic_dipole_eV": {"PBEsol": [11.2, 11.2, 11.2, 0.0, 0.0, 0.0], "r²SCAN": [12.8, 12.8, 12.8, 0.0, 0.0, 0.0], "RPBE": [11.1, 11.1, 11.1, 0.0, 0.0, 0.0]}, "relaxation_volume_Å3": {"PBEsol": 11.2, "r²SCAN": 12.7, "RPBE": 12.9}, "slopes_of_the_formation_energy": {"meV_per_%_of_biaxial_strain": {"(0 0 1)": {"PBEsol": -64, "r²SCAN": -78, "RPBE": -64}}, "meV_per_%_of_strain_under_uniaxial_stress": {"[1 0 0]": {"PBEsol": -19, "r²SCAN": -23, "RPBE": -19}}}, "agreement_of_the_methods": "Each of the defect's volumes and slopes has 3 methods. Of the 3 that aren't close to zero, they agree on every sign, and their range is a median 18% of the largest size. With PBEsol on 8×8×8 k-points, the relaxation volume of the defect is 11.6 Å³ against 11.2, which differs by 3% of the host's volume per atom. Its dipole's components change by up to 0.5 eV and its principal values by 0.5, of at most 11.2.", "series_in_PBEsol": {"hydrostatic_pressure": {"volume_change_%": [-1.5, 0.0, 1.5], "pressure_GPa": [2.49, 0.0, -2.32], "defect": {"change_in_formation_energy_meV": [167, 0, -168], "mean_distance_from_S_to_its_8_nearest_Si_Å": [2.456, 2.475, 2.494]}}, "biaxial_strain_on_(0 0 1)": {"strain_%": [-2.0, -1.0, 0.0, 1.0, 2.0], "stress_GPa": [-3.0, -1.44, 0.0, 1.37, 2.76], "volume_change_per_unit_strain": 0.57, "defect": {"change_in_formation_energy_meV": [209, 102, 0, -29, -26], "mean_distance_from_S_to_its_8_nearest_Si_Å": [2.462, 2.467, 2.475, 2.481, 2.488]}}, "uniaxial_stress_along_[1 0 0]": {"strain_%": [-1.0, 0.0, 1.0], "stress_GPa": [-0.8, 0.0, 0.81], "volume_change_per_unit_strain": 0.17, "defect": {"change_in_formation_energy_meV": [32, 0, -5], "mean_distance_from_S_to_its_8_nearest_Si_Å": [2.472, 2.475, 2.477]}}}, "run_times": ["PBEsol relaxation, in the DFT code (96 atoms): 66 s on 16 vCPUs (Intel Xeon).", "PBEsol relaxation and search for lower states of the perfect supercell, in the DFT code, 2 runs (96 atoms): 55 to 104 s each on 16 vCPUs (AMD EPYC).", "PBEsol relaxation and search for lower states, in the DFT code, 2 runs (96 atoms): 97 to 166 s each on 16 vCPUs (AMD EPYC, Intel Xeon).", "PBEsol relaxations and searches for lower states under strain of the perfect supercell, in the DFT code, 3 runs (96 atoms): 97 to 246 s each on 16 vCPUs (AMD EPYC).", "PBEsol relaxations and searches for lower states under strain, in the DFT code, 3 runs (96 atoms): 350 to 1,571 s each on 16 vCPUs (Intel Xeon, Intel Xeon 6975P-C).", "r²SCAN relaxation and search for lower states of the perfect supercell, in the DFT code (96 atoms): 91 s on 16 vCPUs (AMD EPYC).", "r²SCAN relaxation and search for lower states, in the DFT code (96 atoms): 644 s on 16 vCPUs (AMD EPYC).", "RPBE relaxation and search for lower states of the perfect supercell, in the DFT code (96 atoms): 55 s on 16 vCPUs (AMD EPYC).", "RPBE relaxation and search for lower states, in the DFT code (96 atoms): 306 s on 16 vCPUs (AMD EPYC)."]}